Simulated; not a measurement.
{"formula": "Zr3CN2", "space_group": "Immm", "property": "vacancy", "of": {"defect": "N vacancy", "charge": 0}, "method": {"name": "r²SCAN supercell, relaxed in a fixed cell", "program": "dft", "known_error": "In 25 pure metals the vacancy's energy was 0.3 eV from the measured one on average and up to 1.1 eV off; no alloy or metallic compound was checked, and of magnetic compounds only two oxides, whose O vacancies were 0.3 and 0.9 eV too high."}, "notes": ["It is in a supercell of 54 atoms that repeats every 9.8 Å.", "In the compound the chemical potential of N is at most its element's, and wherever it is lower, the vacancy costs less by as much."], "caution": "Some of these results are doubtful; see the notes after them.", "values": {"formation_energy_with_its_atom_put_in_its_element_eV": 3.52, "the_same_with_no_atom_moved_eV": 3.89, "element_as": "N₂ molecules", "change_of_net_moment_muB": 0.0}, "structure": {"cell": {"a": 3.273, "b": 4.622, "c": 9.837}, "sites": [["Zr", "2a", 0, 0, 0], ["Zr", "4i", 0, 0, 0.3359], ["C", "2d", 0.5, 0, 0.5], ["N", "4j", 0.5, 0, 0.1656]], "relaxed_in": "r²SCAN", "starting_structure": "a calculated one from the Alexandria database"}, "ground_state": {"method": "r²SCAN", "program": "dft", "energy_above_hull_meV_per_atom": 0, "magnetic_order": "none"}, "notes_on_the_results": {"notes": ["The energy with no atom moved is rough, since it adds the gain by relaxing as found on the relaxation's coarser k-points.", "Relaxing moves the nearest atoms: 6 Zr by 0.08 Å outwards on average.", "The final run's finer k-points raised the vacancy's energy by 0.09 eV, which is included. A learned potential (PET-OMat) gave DFT its first guess, and found no other low minimum by pushing the atoms around this vacancy."]}, "run_times": {"this_property": ["The learned potential PET-OMat, relaxations of a supercell with a vacancy (53 atoms, 1 defect position): 25 s on 16 vCPUs (AMD EPYC).", "r²SCAN relaxation in a fixed cell, 2 runs (3×3×3 k-mesh, 4 steps): 17 s (54 atoms) and 26 s (53 atoms) on 16 vCPUs (AMD EPYC).", "r²SCAN single point, 4 runs (53 atoms): from 12 s (3×3×3 k-mesh) to 76 s (6×6×6 k-mesh) on 16 vCPUs, summing to 2.9 min.", "r²SCAN single point, 2 runs (6 atoms): 7 s (243 k-points) and 21 s (1,944 k-points) on 4 vCPUs (Intel Xeon).", "Together these used 66 vCPU-minutes.", "Its runs, timed or not, include those on the perfect crystal, but not any shared ones behind its element's energy."]}}